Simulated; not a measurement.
{"formula": "Ti7Br16", "space_group": "P2_1/c", "property": "relaxed structure and formation energy", "method": {"name": "r²SCAN+U+rVV10 (U = 1.4 eV on Ti)", "program": "dft", "known_error": "On oxides and halides with a U in our tests, it missed measured formation enthalpies by 0.03 eV per atom and volumes by 2% on average. Its competing phases and elements may have used any of our builds. Put on one zero, their energies agreed within 0.13 meV per atom in nine of ten, but about one magnetic run in fifty ended in another state."}, "notes": ["A learned potential took the relaxation's first steps, and DFT finished it. No distortion of lower symmetry was looked for, except any that an order of spins or orbitals brings, so the crystal may be unstable against one.", "The hull is built from a list of measured and predicted phases of these elements, in the same method. Most of those were relaxed by a learned potential and then loosely by DFT, which in a few left the potential's cell as it was.", "The energies of the metals with a U, and of O₂, F₂ and Cl₂, each have a shift that is fitted to measured formation enthalpies.", "A label such as Ti1 counts that element's sites, in the structure's order.", "The formation energy is relative to Ti's fitted energy and solid Br₂.", "In our tests on five chlorides and bromides, the gap in r²SCAN with a U was up to 1.5 eV too narrow.", "r²SCAN+U+rVV10 can choose the wrong magnetic order, or give one to a crystal that really has none.", "With a U, an order of the d orbitals can distort a crystal far more than it really does."], "caution": "Some of these results are doubtful; see the notes after them.", "values": {"formation_energy_eV_per_atom": -1.44, "energy_above_hull_meV_per_atom": 13, "band_gap_eV": 0.44, "density_g_per_cm3": 4.26, "volume_Å3_per_atom": 27.36, "magnetic_order": "ferrimagnetic", "kind_of_order_is_decided_in_this_method": false, "net_moment_μB_per_formula_unit": 4.0, "dimensions_of_bonding": 3, "is_polar": false, "nearest_neighbours_Å": {"Ti–Br": 2.54}, "neighbours": {"Ti1 and Ti4": "6 Br at 2.63 to 2.75 Å [TiBr₆ octahedron, angles 85 to 95°]", "Ti2 and Ti3": "6 Br at 2.54 to 2.75 Å and 1 Ti at 3.48 Å [TiBr₆ octahedron, angles 84 to 96°]", "Br1, Br2, Br4 and Br6": "3 Ti at 2.69 to 2.75 Å", "Br3, Br7 and Br8": "2 Ti at 2.54 to 2.63 Å (86 to 91° apart)", "Br5": "3 Ti (1 at 2.62, 1 at 2.64 and 1 at 2.75 Å)"}, "lowest_mixture_of_other_formulas": [{"formula": "TiBr2", "space_group": "P-3m1", "share_of_atoms": 0.652, "formation_energy_eV_per_atom": -1.465, "structure_is_from": "the Materials Project"}, {"formula": "TiBr3", "space_group": "P-1", "share_of_atoms": 0.348, "formation_energy_eV_per_atom": -1.432, "structure_is_from": "the Materials Project"}], "energy_above_that_mixture_meV_per_atom": 13}, "measured": ["The calculation began from the structure of COD 1527689 (Krebs and Henkel, Zeitschrift für anorganische und allgemeine Chemie 474, 149, 1981).", "Measured on Ti7Br16 (orthorhombic, Pnnm): density 4.63 g/cm³ (single crystal).", "Measured on Ti7Br16 (Pnnm): volume 25.48 Å³/atom (diffraction)."], "structure": {"cell": {"a": 7.655, "b": 10.74, "c": 16.974, "beta": 115.61}, "sites": [["Ti", "2a", 0, 0, 0], ["Ti", "4e", 0.1357, 0.2406, 0.3723], ["Ti", "4e", 0.2498, 0.0083, 0.2596], ["Ti", "4e", 0.3767, 0.7454, 0.1255], ["Br", "4e", 0.0009, 0.2492, 0.4957], ["Br", "4e", 0.1156, 0.0041, 0.8695], ["Br", "4e", 0.121, 0.0015, 0.3749], ["Br", "4e", 0.2386, 0.7444, 0.7506], ["Br", "4e", 0.2493, 0.2486, 0.7462], ["Br", "4e", 0.364, 0.5005, 0.6302], ["Br", "4e", 0.3906, 0.5009, 0.1308], ["Br", "4e", 0.4867, 0.2387, 0.9922]], "relaxed_in": "r²SCAN+U+rVV10 (U = 1.4 eV on Ti)", "before_relaxation": {"source": "a measured one from the Crystallography Open Database", "space_group": "Pnnm", "cell": {"a": 10.577, "b": 15.228, "c": 7.276}, "sites": [["Ti", "2a", 0, 0, 0], ["Ti", "4g", 0.0302, 0.2646, 0], ["Ti", "8h", 0.2401, 0.3642, 0.2111], ["Br", "4g", 0.2362, 0.7496, 0], ["Br", "4g", 0.2503, 0.9834, 0], ["Br", "4g", 0.2594, 0.4935, 0], ["Br", "4g", 0.2658, 0.2298, 0], ["Br", "8h", 0.0007, 0.8667, 0.2489], ["Br", "8h", 0.0052, 0.3762, 0.2514]]}}, "notes_on_the_results": {"notes": ["Its volume ends 7% larger than in the measured structure from which it began, which is beyond the usual error.", "The crystal's relaxation began in space group Pnnm with 46 atoms in the primitive cell, and didn't keep that symmetry.", "Through its 6 Br, Ti1 shares edges with 6 Ti. Through their 6 Br, Ti2 to Ti4 each share edges with 5 Ti.", "Another structure of this formula, a measured one (COD 1527689) in space group Pnnm, lies 2 meV per atom above the crystal, which counts as a tie, and has nearly the same volume.", "The magnetic order is undecided, since the lowest states are too close to rank with confidence.", "The gap depends on the order: in r²SCAN+U+rVV10 and on the same k-points, another state, with opposed spins and no net moment, has a gap that is 0.07 eV wider.", "Occupations of the d shells' natural orbitals, out of 1 for each spin, with U = 1.4 eV on Ti: Ti1, majority 0.98, 0.97, 0.15, 0.14, 0.05 and minority 0.13 × 2, 0.04, 0.03 × 2; Ti3, majority 0.99, 0.51, 0.23, 0.19, 0.09 and minority 0.20, 0.17, 0.07, 0.06, 0.05; Ti2, majority 0.99, 0.63, 0.20, 0.18, 0.08 and minority 0.18, 0.16, 0.07, 0.05 × 2; Ti4, majority 0.98, 0.97, 0.17, 0.13, 0.05 and minority 0.14, 0.12, 0.05, 0.04, 0.03.", "The electrons with a U may settle in several states, and this is the lowest that a search found in this cell. The orbitals with a U have less symmetry than the starting structure, and the atoms were free to follow.", "Whether the band gap is direct is left open, since the calculated cell is nearly 4 copies of a smaller one, whose bands it folds together."]}, "run_times": {"relaxation_and_ground_state": ["The learned potential PET-MAD, first guess at the structure, which DFT may not use (46 atoms): 17 s on 4 vCPUs (AMD EPYC).", "r²SCAN+U+rVV10 single point, 58 runs: from 15 s (46 atoms, 4 k-points, spin-polarised, light settings) to 5.9 min (92 atoms, 16 k-points, spin-polarised) on 16 vCPUs (AMD EPYC), summing to 2.0 h.", "r²SCAN+U+rVV10 search for the lowest filling of the orbitals, 3 runs (46 atoms, 4 k-points, spin-polarised, light settings): 61 s to 21 min each on 16 vCPUs (AMD EPYC), summing to 32 min.", "r²SCAN+U+rVV10 single point, 25 runs (spin-polarised): from 2.4 min to 23 min (both of those: 46 atoms, 16 k-points, light settings) on 16 vCPUs (AMD EPYC), summing to 3.6 h.", "r²SCAN+U+rVV10 single point, 3 runs (spin-polarised): from 20 min (46 atoms, 32 k-points) to 31 min (92 atoms, 16 k-points) on 32 vCPUs (AMD EPYC), summing to 75 min.", "r²SCAN+U+rVV10 relaxation, 6 runs (spin-polarised): from 4.9 min (92 atoms, 12 k-points, 8 steps) to 9.0 min (46 atoms, 16 k-points, 11 steps) on 16 vCPUs (AMD EPYC), summing to 40 min.", "r²SCAN+U+rVV10 single point, with its SCF unconverged, 2 runs (spin-polarised): 12 min (46 atoms, 32 k-points) and 16 min (92 atoms, 12 k-points, light settings) on 16 vCPUs (AMD EPYC).", "r²SCAN+U+rVV10 single point with band energies, 3 runs (46 atoms, 32 k-points, spin-polarised): from 63 s (bands at 10 k-points) to 1.8 min (bands at 53 k-points) on 16 vCPUs (AMD EPYC), summing to 4.5 min.", "Together these used 159 vCPU-hours."]}}